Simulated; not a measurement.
{"formula": "Zr4W2Ga3C3", "space_group": "C2/c", "property": "electric field gradients and quadrupole couplings", "method": {"name": "r²SCAN", "program": "dft", "known_error": "In our tests on 74 crystals, 83 quadrupole couplings of various elements lay typically 10% from the measured ones, and within 25% four times in five, though small ones can be far off."}, "notes": ["The gradients are for atoms at rest. Vzz is the tensor's principal value of largest size. A coupling is the size of eQVzz/h, for the isotope's tabulated quadrupole moment Q (Stone, IAEA, INDC(NDS)-0833, 2021). A site's number counts its element's sites in the structure's order.", "Spin–orbit coupling is left out, which can move the gradients at and beside W. In our tests it moved some heavy elements' by next to nothing, and Bi's in Bi₂Se₃ by over half.", "We haven't compared a gradient at W with measurement, so the known error doesn't cover it."], "caution": "Some of these results are doubtful; see the notes after them.", "values": {"sites": {"Zr1": {"Vzz_1e21_V_per_m2": -1.88, "asymmetry": 0.83, "isotope": "91Zr", "quadrupole_coupling_size_MHz": 8.01, "highest_NQR_line_MHz": 2.18}, "Zr2": {"Vzz_1e21_V_per_m2": -1.57, "asymmetry": 0.71, "isotope": "91Zr", "quadrupole_coupling_size_MHz": 6.66, "highest_NQR_line_MHz": 1.85}, "W": {"Vzz_1e21_V_per_m2": -3.06, "asymmetry": 0.32}, "Ga1": {"Vzz_1e21_V_per_m2": -12.7, "asymmetry": 0.59, "Vzz_axis": "at 90° to its shortest bond (to Ga)", "isotope": "69Ga", "quadrupole_coupling_size_MHz": 52.5, "highest_NQR_line_MHz": 27.7}, "Ga2": {"Vzz_1e21_V_per_m2": -12.9, "asymmetry": 0.53, "Vzz_axis": "at 89° to its shortest bond (to Ga)", "isotope": "69Ga", "quadrupole_coupling_size_MHz": 53.3, "highest_NQR_line_MHz": 27.9}, "C1": {"Vzz_1e21_V_per_m2": -0.7, "asymmetry": 0.78}, "C2": {"Vzz_1e21_V_per_m2": 0.32, "asymmetry": 0.79}}}, "structure": {"cell": {"a": 9.664, "b": 5.593, "c": 13.923, "beta": 103.58}, "sites": [["Zr", "8f", 0.1164, 0.0781, 0.0982], ["Zr", "8f", 0.2141, 0.087, 0.4017], ["W", "8f", 0.0614, 0.4127, 0.9208], ["Ga", "4e", 0, 0.8592, 0.25], ["Ga", "8f", 0.1384, 0.4469, 0.2481], ["C", "4c", 0.25, 0.25, 0], ["C", "8f", 0.0809, 0.2568, 0.5001]], "relaxed_in": "r²SCAN", "starting_structure": "a calculated one from the Open Quantum Materials Database"}, "ground_state": {"method": "r²SCAN", "program": "dft", "energy_above_hull_meV_per_atom": 22, "magnetic_order": "none"}, "notes_on_the_results": {"notes": ["By Löwdin's projections, Ga1's p orbital along the axis of Vzz holds 1.01 electrons, and the two across it 0.69 each on average; Ga2's p orbital along the axis of Vzz holds 1.01 electrons, and the two across it 0.69 each on average. These counts move charge from anions to cations, so they compare only between sites with like neighbours, and to about 0.03 electron. In our tests such counts followed large changes of a gradient, but not always those of about 10%.", "At Zr1, Zr2, W, C1 and C2, a coarser mesh of k-points may change the gradient by up to a quarter, or by 0.04 × 10²¹ V/m² where it is small.", "Where the asymmetry is near 1, Vzz's sign and axis say little."]}, "run_times": {"this_property": ["r²SCAN single point with electric field gradients, 2 runs (24 atoms): 23 s (240 k-points) and 65 s (576 k-points) on 16 vCPUs.", "r²SCAN single point (24 atoms, 240 k-points): 78 s on 16 vCPUs (Intel Xeon).", "Together these used 44 vCPU-minutes."]}}